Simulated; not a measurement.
{"formula": "MnBr2", "space_group": "P-3m1", "property": "a structure, formation energy and energy above competing phases from up to four learned potentials", "method": {"name": "a look by learned potentials, starting from the crystal as relaxed in r²SCAN+U+rVV10 (U = 1.7 eV on Mn)", "program": "UPET 0.3.1; MACE 0.3.16; ASE 3.30", "run_in": "the learned potential PET-OMATPES", "as_run": ["Learned potentials relaxed the crystal again, with its symmetry kept, so the structure and all values here come from their relaxations and not from DFT's. They give no moments and no gap. This is PET-OMATPES's structure."], "in_general": "Up to four learned potentials, and not DFT, relax the crystal, its elements and its likeliest competing phases: PET-MAD 1.6 and PET-OMATPES, which learned r²SCAN, and PET-OMat and MACE-MPA-0, which learned PBE. The first that suits it gives the values. None has dispersion or tells magnetic orders apart. For nine in ten dense, nonmagnetic crystals, volume was within 1% of r²SCAN's, and energy above competing phases within 25 meV per atom. ASE relaxes each structure, and our own scripts compare their energies. A gas is taken as a solid, with a fixed correction to r²SCAN's gas in the potentials that learned that functional."}, "notes": ["potential | learned from | space group | volume (Å³ per atom) | formation energy (eV per atom) | height above the lowest mixture (meV per atom) | height above the formula's lowest other listed structure (meV per atom)", "Fixed settings of the potentials' relaxations of a crystal and its competing phases, unless a run says otherwise: BFGS moves the atoms and the cell together, in steps of up to 0.15 Å, until the forces are under 0.003 eV/Å or ten energies in a row lie within 0.04 meV per atom. It stops after 300 steps, or fewer in a cell of over 20 atoms, and has then settled only if its energy moved by under 2 meV per atom in the last fifth of those steps."], "caution": "Some of these results are doubtful; see the notes after them.", "values": {"volume_in_a_learned_potential_at_its_own_relaxed_structure_in_Å³_per_atom": 28.0, "formation_energy_in_a_learned_potential_at_its_own_relaxed_structures_in_eV_per_atom": -1.295, "energy_above_competing_phases_in_a_learned_potential_at_its_own_relaxed_structures_in_meV_per_atom": -308}, "structure": {"cell": {"a": 3.861, "c": 6.243}, "sites": [["Mn", "1a", 0, 0, 0], ["Br", "2d", "1/3", "2/3", 0.243]], "relaxed_in": "r²SCAN+U+rVV10 (U = 1.7 eV on Mn)", "starting_structure": "a calculated one from the Materials Project"}, "notes_on_the_results": {"notes": ["Learned potentials relaxed the crystal again, with its symmetry kept, so the structure and all values here come from their relaxations and not from DFT's. They give no moments and no gap. This is PET-OMATPES's structure.", "Relaxed MnBr₂: space group P-3m1, 3 atoms in the primitive cell, 28.00 Å³ per atom, 4.24 g/cm³", "{\"group\": \"P-3m1\", \"cell\": {\"a\": 3.873, \"c\": 6.468}, \"sites\": [[\"Mn\", \"1a\", 0, 0, 0], [\"Br\", \"2d\", \"1/3\", \"2/3\", 0.2329]]}", "Neighbours: Mn has 6 Br at 2.70 Å [MnBr₆ octahedron]. Br has 3 Mn at 2.70 Å. The shortest Mn–Mn distance is 3.87 Å.", "The strongest bonds, judged by their lengths, form layers, and the shortest contact between those is Br–Br at 4.12 Å.", "PET-OMATPES | r²SCAN | P-3m1 | 28.00 | −1.295 | −308 | 0", "MACE-MPA-0 | PBE | P-3m1 | 29.78 | −0.806 | −134 | 2", "Each potential's energies are on its own scale. It relaxed the elements too, and the listed phases that were likeliest to compete: one compound of another formula and 3 other structures of this formula. In PET-OMATPES the energy above these competing phases is −308 meV per atom, which is the height above the mixture. The crystal lies within 5 meV per atom of the lowest other listed structure in that potential, which counts as a tie.", "PET-MAD is left out, since it learned from calculations without spin. PET-OMat gave no structure, since the crystal's parts lie further apart than it can feel. Given the above, the following numbers count as no result, and can be far off. PET-MAD gave a volume of 22.77 Å³ per atom, a formation energy of −0.326 eV per atom, a height of 17 meV per atom above the lowest mixture and a height of 0 meV per atom above the formula's lowest other listed structure. PET-OMat, which ended with a gap too wide for it to feel across, gave a volume of 31.28 Å³ per atom, a formation energy of −0.806 eV per atom, a height of −165 meV per atom above the lowest mixture and a height of 0 meV per atom above the formula's lowest other listed structure.", "In each potential, the lowest mixture is 95% Mn₃Br₇ (structure by analogy, space group P-1) and 5% elemental Mn (space group I-43m), by atoms. In PET-OMATPES, MACE-MPA-0 and PET-OMat, the formula's lowest other listed structure is MnBr₂ (from the Materials Project, space group R-3m). In PET-MAD, it is MnBr₂ (space group P-3m1).", "PET-OMATPES learned plain r²SCAN, with no Hubbard U and no fitted references, so its energies aren't on the scale of a ground state in r²SCAN+U+rVV10. This crystal's bonds form no network in three dimensions. If its parts are held together only weakly, the volume can be far off, since the energy then changes little with the gaps between them and no potential has dispersion.", "Relaxing the crystal took 13 steps in PET-OMATPES and 12 steps in MACE-MPA-0."], "on_the_method": {"caveats": ["PET-OMATPES learned plain r²SCAN, with no Hubbard U and no fitted references, so its energies aren't on the scale of a ground state in r²SCAN+U+rVV10. This crystal's bonds form no network in three dimensions. If its parts are held together only weakly, the volume can be far off, since the energy then changes little with the gaps between them and no potential has dispersion."]}}, "run_times": {"this_calculation": ["The learned potentials MACE-MPA-0, PET-MAD, PET-OMat and PET-OMATPES, relaxation in each, 9 runs: from 19 s (3 atoms) to 3.2 min (40 atoms) on 4 vCPUs, summing to 6.5 min."]}}